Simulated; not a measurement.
{"material": "Ge₀.₉₃₇₅Sn₀.₀₆₂₅/ZnSe on GaAs(110)", "family": "junctions between semiconductors of different families", "design": {"substrate": "GaAs", "face": "110", "first": "Ge0.9375Sn0.0625", "second": "ZnSe"}, "junction": "Ge₀.₉₃₇₅Sn₀.₀₆₂₅/ZnSe on GaAs(110)", "substrate": "GaAs", "face": "110", "method": "VASP. Each layer is strained to the substrate's lattice and relaxed in r²SCAN+rVV10. Its band edges are HSE06's, plus the shift that spin–orbit coupling gives the valence edge in r²SCAN. A superlattice of the two, relaxed in r²SCAN, lines them up. An alloy's conduction edge is the centre of its lowest unfolded valley. Its valence edge comes from the centre of its cell's three top levels, split again by the standard three-band formula, with its parents' calculated splitting under this strain and the cell's own strength of spin–orbit coupling.", "check_against_measurements": {"summary": "Against 14 measured junctions between families, the barrier for holes missed by 0.38 eV on average and by up to 0.75. Ten have germanium or its tin alloy as one side, six of them from one laboratory, and all ten steps came out too large in size. Only two join a III–V to a II–VI, and both came out about 0.2 eV too small. The other two, with silicon and copper chloride, came out 0.6 eV too small, and silicon-rich layers were left out of these rules after that was seen. Ten were measured on (001), where the offset depends on the interface's make-up, and all were calculated on (110). Barriers for electrons missed by 0.34 on average, their changes were no better than predicting none, and the gaps weren't scored.", "properties": {"barrier for holes": {"bar": "missed, with values 0.38 eV off on average against a bar of 0.34, though its error in a change is 0.17 where predicting no change has 0.49", "least_change_taken_as_resolved": "0.65 eV"}}, "failed": {"barrier for electrons": "an error in a change of 0.34 eV, against a bar of 0.17 and 0.33 for predicting no change"}}, "limits": "The atoms are at rest and the interfaces abrupt. Each layer is taken as coherent and uniform, whether or not it could be grown so. This method's gaps are mostly too small, by up to about 0.3 eV in cubic III–V compounds, 0.5 in cubic II–VI ones and 0.9 in ZnO, so it can close a narrow gap that is really open. Real interfaces between families mix and dope each other, which is left out. Against the centre of the top levels in cells of 256 atoms, in r²SCAN without spin–orbit coupling, an alloy's valence edge was mostly within 0.04 eV, but up to 0.12 too low in alloys of very unlike anions, whose highest, partly localised level lay up to 0.18 above it. The small cell also mixes the valleys, so the conduction edge can lie 0.3 eV above the cell's lowest level, and is then uncertain by about 0.1.", "definition": "A barrier is the step in energy that a carrier meets in passing from the first layer into the second, as the mean of the superlattice's two interfaces. For electrons it is the second layer's conduction edge less the first's, and for holes the first layer's valence edge less the second's.", "barriers_eV": {"HSE06": {"electrons": 0.142, "holes": 1.712}, "HSE06 with spin–orbit coupling": {"electrons": 0.142, "holes": 1.692}}, "alignment_as_calculated": "of type I, with both carriers in the first layer, though its smaller barrier is near enough to zero for the method's error to change the type", "first_layer": {"material": "Ge0.9375Sn0.0625", "cell": "one special quasirandom structure of 32 atoms", "unstrained_a_by_Vegards_law_A": 5.705, "mean_strain_in_plane_percent": -0.95, "strain_along_growth_axis_percent": 0.6, "mean_tensile_stress_in_plane_GPa": -1.8, "mean_bond_lengths_A": {"Ge–Ge": 2.445, "Ge–Sn": 2.568}, "band_gap_eV": {"HSE06": 0.586, "HSE06 with spin–orbit coupling": 0.483}, "HSE06_valleys_above_conduction_edge_eV": {"L": [0.16, 0.18, 0.0, 0.01], "Γ": [0.06], "Δ": [0.37, 0.37, 0.26], "X": [0.48, 0.53, 0.35]}, "splitting_of_top_two_valence_bands_from_its_parents_under_this_strain_eV": 0.074, "small_cells_own_highest_level_above_the_valence_edge_eV": 0.001, "structure_before_relaxing": {"cell_A": [[7.992, 0.0, 0.0], [0.0, 11.302, 0.0], [0.0, 0.0, 8.114]], "symbols": ["Ge", "Ge", "Ge", "Ge", "Ge", "Ge", "Ge", "Ge", "Ge", "Ge", "Ge", "Ge", "Ge", "Sn", "Ge", "Ge", "Ge", "Ge", "Ge", "Ge", "Ge", "Ge", "Ge", "Ge", "Ge", "Ge", "Ge", "Ge", "Ge", "Ge", "Ge", "Sn"], "positions_A": [[0.0, 0.0, 1.014], [0.0, 1.413, 3.043], [1.998, 2.826, 3.043], [1.998, 4.238, 1.014], [0.0, 0.0, 5.071], [0.0, 1.413, 7.1], [1.998, 2.826, 7.1], [1.998, 4.238, 5.071], [0.0, 5.651, 1.014], [0.0, 7.064, 3.043], [1.998, 8.476, 3.043], [1.998, 9.889, 1.014], [0.0, 5.651, 5.071], [0.0, 7.064, 7.1], [1.998, 8.476, 7.1], [1.998, 9.889, 5.071], [3.996, 0.0, 1.014], [3.996, 1.413, 3.043], [5.994, 2.826, 3.043], [5.994, 4.238, 1.014], [3.996, 0.0, 5.071], [3.996, 1.413, 7.1], [5.994, 2.826, 7.1], [5.994, 4.238, 5.071], [3.996, 5.651, 1.014], [3.996, 7.064, 3.043], [5.994, 8.476, 3.043], [5.994, 9.889, 1.014], [3.996, 5.651, 5.071], [3.996, 7.064, 7.1], [5.994, 8.476, 7.1], [5.994, 9.889, 5.071]]}, "structure_after_relaxing": {"cell_A": [[7.992, 0.0, 0.0], [0.0, 11.302, 0.0], [0.0, 0.0, 8.116]], "symbols": ["Ge", "Ge", "Ge", "Ge", "Ge", "Ge", "Ge", "Ge", "Ge", "Ge", "Ge", "Ge", "Ge", "Sn", "Ge", "Ge", "Ge", "Ge", "Ge", "Ge", "Ge", "Ge", "Ge", "Ge", "Ge", "Ge", "Ge", "Ge", "Ge", "Ge", "Ge", "Sn"], "positions_A": [[0.003, 0.005, 1.016], [0.017, 1.43, 3.031], [2.015, 2.831, 3.028], [2.012, 4.207, 1.03], [0.086, 0.081, 5.074], [0.017, 1.43, 7.117], [1.998, 2.854, 7.117], [2.012, 4.212, 5.056], [0.013, 5.557, 1.098], [0.019, 7.028, 3.023], [2.002, 8.483, 3.04], [2.015, 9.907, 1.027], [-0.002, 5.582, 4.983], [0.014, 7.034, 7.114], [2.08, 8.564, 7.098], [2.018, 9.917, 5.055], [3.995, 0.028, 1.034], [3.981, 1.429, 3.031], [5.978, 2.808, 3.044], [5.976, 4.208, 1.03], [3.917, 0.106, 5.061], [3.981, 1.433, 7.119], [5.995, 2.832, 7.101], [5.978, 4.21, 5.055], [3.976, 5.635, 1.015], [3.981, 7.034, 3.026], [5.996, 8.401, 2.957], [5.978, 9.903, 1.037], [3.995, 5.659, 5.071], [3.973, 7.042, 7.119], [5.902, 8.483, 7.198], [5.982, 9.898, 5.059]]}}, "second_layer": {"material": "ZnSe", "cell": "four atoms", "unstrained_a_by_Vegards_law_A": 5.647, "mean_strain_in_plane_percent": 0.07, "strain_along_growth_axis_percent": -0.04, "mean_tensile_stress_in_plane_GPa": 0.1, "mean_bond_lengths_A": {"Zn–Se": 2.446}, "band_gap_eV": {"HSE06": 2.44, "HSE06 with spin–orbit coupling": 2.318}, "HSE06_valleys_above_conduction_edge_eV": {"Γ": [-0.0], "L": [1.22, 1.22, 1.23, 1.23], "X": [1.39, 1.39, 1.39], "Δ": [1.51, 1.51, 1.51]}, "r2SCAN_splitting_of_top_two_valence_bands_eV": 0.003, "structure_before_relaxing": {"cell_A": [[3.996, 0.0, 0.0], [0.0, 5.651, 0.0], [0.0, 0.0, 3.991]], "symbols": ["Zn", "Se", "Zn", "Se"], "positions_A": [[0.0, 0.0, 0.998], [0.0, 1.413, 2.994], [1.998, 2.826, 2.994], [1.998, 4.238, 0.998]]}, "structure_after_relaxing": {"cell_A": [[3.996, 0.0, 0.0], [0.0, 5.651, 0.0], [0.0, 0.0, 3.991]], "symbols": ["Zn", "Se", "Zn", "Se"], "positions_A": [[0.0, 0.0, 0.998], [0.0, 1.413, 2.994], [1.998, 2.826, 2.994], [1.998, 4.238, 0.998]]}}, "superlattice_before_relaxing": {"cell_A": [[7.992, 0.0, 0.0], [0.0, 11.302, 0.0], [0.0, 0.0, 32.198]], "symbols": ["Ge", "Ge", "Ge", "Ge", "Ge", "Ge", "Ge", "Ge", "Ge", "Ge", "Ge", "Ge", "Ge", "Sn", "Ge", "Ge", "Ge", "Ge", "Ge", "Ge", "Ge", "Ge", "Ge", "Ge", "Ge", "Ge", "Ge", "Ge", "Ge", "Ge", "Ge", "Sn", "Ge", "Ge", "Ge", "Ge", "Ge", "Ge", "Ge", "Ge", "Ge", "Ge", "Ge", "Ge", "Ge", "Sn", "Ge", "Ge", "Ge", "Ge", "Ge", "Ge", "Ge", "Ge", "Ge", "Ge", "Ge", "Ge", "Ge", "Ge", "Ge", "Ge", "Ge", "Sn", "Zn", "Se", "Zn", "Se", "Zn", "Se", "Zn", "Se", "Zn", "Se", "Zn", "Se", "Zn", "Se", "Zn", "Se", "Zn", "Se", "Zn", "Se", "Zn", "Se", "Zn", "Se", "Zn", "Se", "Zn", "Se", "Zn", "Se", "Zn", "Se", "Zn", "Se", "Zn", "Se", "Zn", "Se", "Zn", "Se", "Zn", "Se", "Zn", "Se", "Zn", "Se", "Zn", "Se", "Zn", "Se", "Zn", "Se", "Zn", "Se", "Zn", "Se", "Zn", "Se", "Zn", "Se", "Zn", "Se", "Zn", "Se"], "positions_A": [[0.003, 0.005, 1.016], [0.017, 1.43, 3.031], [2.015, 2.831, 3.028], [2.012, 4.207, 1.03], [0.086, 0.081, 5.074], [0.017, 1.43, 7.117], [1.998, 2.854, 7.117], [2.012, 4.212, 5.056], [0.013, 5.557, 1.098], [0.019, 7.028, 3.023], [2.002, 8.483, 3.04], [2.015, 9.907, 1.027], [7.99, 5.582, 4.983], [0.014, 7.034, 7.114], [2.08, 8.564, 7.098], [2.018, 9.917, 5.055], [3.995, 0.028, 1.034], [3.981, 1.429, 3.031], [5.978, 2.808, 3.044], [5.976, 4.208, 1.03], [3.917, 0.106, 5.061], [3.981, 1.433, 7.119], [5.995, 2.832, 7.101], [5.978, 4.21, 5.055], [3.976, 5.635, 1.015], [3.981, 7.034, 3.026], [5.996, 8.401, 2.957], [5.978, 9.903, 1.037], [3.995, 5.659, 5.071], [3.973, 7.042, 7.119], [5.902, 8.483, 7.198], [5.982, 9.898, 5.059], [0.003, 0.005, 9.132], [0.017, 1.43, 11.147], [2.015, 2.831, 11.144], [2.012, 4.207, 9.146], [0.086, 0.081, 13.19], [0.017, 1.43, 15.233], [1.998, 2.854, 15.233], [2.012, 4.212, 13.172], [0.013, 5.557, 9.214], [0.019, 7.028, 11.14], [2.002, 8.483, 11.157], [2.015, 9.907, 9.144], [7.99, 5.582, 13.099], [0.014, 7.034, 15.23], [2.08, 8.564, 15.215], [2.018, 9.917, 13.172], [3.995, 0.028, 9.15], [3.981, 1.429, 11.147], [5.978, 2.808, 11.16], [5.976, 4.208, 9.147], [3.917, 0.106, 13.177], [3.981, 1.433, 15.235], [5.995, 2.832, 15.217], [5.978, 4.21, 13.172], [3.976, 5.635, 9.131], [3.981, 7.034, 11.143], [5.996, 8.401, 11.074], [5.978, 9.903, 9.153], [3.995, 5.659, 13.188], [3.973, 7.042, 15.235], [5.902, 8.483, 15.314], [5.982, 9.898, 13.175], [0.0, 0.0, 17.231], [0.0, 1.413, 19.226], [1.998, 2.826, 19.226], [1.998, 4.238, 17.231], [0.0, 0.0, 21.222], [0.0, 1.413, 23.218], [1.998, 2.826, 23.218], [1.998, 4.238, 21.222], [0.0, 0.0, 25.213], [0.0, 1.413, 27.209], [1.998, 2.826, 27.209], [1.998, 4.238, 25.213], [0.0, 0.0, 29.205], [0.0, 1.413, 31.2], [1.998, 2.826, 31.2], [1.998, 4.238, 29.205], [0.0, 5.651, 17.231], [0.0, 7.064, 19.226], [1.998, 8.476, 19.226], [1.998, 9.889, 17.231], [0.0, 5.651, 21.222], [0.0, 7.064, 23.218], [1.998, 8.476, 23.218], [1.998, 9.889, 21.222], [0.0, 5.651, 25.213], [0.0, 7.064, 27.209], [1.998, 8.476, 27.209], [1.998, 9.889, 25.213], [0.0, 5.651, 29.205], [0.0, 7.064, 31.2], [1.998, 8.476, 31.2], [1.998, 9.889, 29.205], [3.996, 0.0, 17.231], [3.996, 1.413, 19.226], [5.994, 2.826, 19.226], [5.994, 4.238, 17.231], [3.996, 0.0, 21.222], [3.996, 1.413, 23.218], [5.994, 2.826, 23.218], [5.994, 4.238, 21.222], [3.996, 0.0, 25.213], [3.996, 1.413, 27.209], [5.994, 2.826, 27.209], [5.994, 4.238, 25.213], [3.996, 0.0, 29.205], [3.996, 1.413, 31.2], [5.994, 2.826, 31.2], [5.994, 4.238, 29.205], [3.996, 5.651, 17.231], [3.996, 7.064, 19.226], [5.994, 8.476, 19.226], [5.994, 9.889, 17.231], [3.996, 5.651, 21.222], [3.996, 7.064, 23.218], [5.994, 8.476, 23.218], [5.994, 9.889, 21.222], [3.996, 5.651, 25.213], [3.996, 7.064, 27.209], [5.994, 8.476, 27.209], [5.994, 9.889, 25.213], [3.996, 5.651, 29.205], [3.996, 7.064, 31.2], [5.994, 8.476, 31.2], [5.994, 9.889, 29.205]]}, "superlattice_after_relaxing": {"cell_A": [[7.992, 0.0, 0.0], [0.0, 11.302, 0.0], [0.0, 0.0, 32.198]], "symbols": ["Ge", "Ge", "Ge", "Ge", "Ge", "Ge", "Ge", "Ge", "Ge", "Ge", "Ge", "Ge", "Ge", "Sn", "Ge", "Ge", "Ge", "Ge", "Ge", "Ge", "Ge", "Ge", "Ge", "Ge", "Ge", "Ge", "Ge", "Ge", "Ge", "Ge", "Ge", "Sn", "Ge", "Ge", "Ge", "Ge", "Ge", "Ge", "Ge", "Ge", "Ge", "Ge", "Ge", "Ge", "Ge", "Sn", "Ge", "Ge", "Ge", "Ge", "Ge", "Ge", "Ge", "Ge", "Ge", "Ge", "Ge", "Ge", "Ge", "Ge", "Ge", "Ge", "Ge", "Sn", "Zn", "Se", "Zn", "Se", "Zn", "Se", "Zn", "Se", "Zn", "Se", "Zn", "Se", "Zn", "Se", "Zn", "Se", "Zn", "Se", "Zn", "Se", "Zn", "Se", "Zn", "Se", "Zn", "Se", "Zn", "Se", "Zn", "Se", "Zn", "Se", "Zn", "Se", "Zn", "Se", "Zn", "Se", "Zn", "Se", "Zn", "Se", "Zn", "Se", "Zn", "Se", "Zn", "Se", "Zn", "Se", "Zn", "Se", "Zn", "Se", "Zn", "Se", "Zn", "Se", "Zn", "Se", "Zn", "Se", "Zn", "Se"], "positions_A": [[0.011, 0.029, 1.156], [0.028, 1.62, 3.037], [2.017, 3.035, 3.01], [2.003, 4.282, 0.926], [0.093, 0.245, 5.062], [0.024, 1.6, 7.098], [2.003, 3.025, 7.113], [2.024, 4.376, 5.055], [0.024, 5.684, 1.081], [0.03, 7.216, 2.979], [2.012, 8.661, 3.075], [2.002, 9.926, 0.986], [7.996, 5.735, 4.925], [0.019, 7.204, 7.058], [2.087, 8.733, 7.102], [2.031, 10.092, 5.074], [4.005, 0.011, 1.131], [3.986, 1.616, 2.988], [5.992, 2.997, 3.046], [6.008, 4.294, 0.977], [3.924, 0.288, 5.026], [3.988, 1.609, 7.088], [6.004, 3.002, 7.106], [5.982, 4.369, 5.064], [3.991, 5.667, 1.118], [3.987, 7.21, 3.026], [6.001, 8.573, 2.946], [6.01, 9.933, 0.929], [4.005, 5.822, 5.061], [3.98, 7.215, 7.099], [5.908, 8.656, 7.196], [5.983, 10.066, 5.051], [0.009, 0.176, 9.105], [0.02, 1.6, 11.109], [2.018, 3.001, 11.137], [2.017, 4.382, 9.14], [0.09, 0.263, 13.147], [0.018, 1.489, 15.251], [1.996, 2.901, 15.106], [2.01, 4.414, 13.15], [0.019, 5.737, 9.175], [0.018, 7.205, 11.106], [2.006, 8.648, 11.145], [2.019, 10.078, 9.14], [7.987, 5.785, 13.079], [0.025, 7.031, 15.344], [2.058, 8.588, 15.086], [2.018, 10.097, 13.149], [3.998, 0.199, 9.111], [3.985, 1.596, 11.106], [5.982, 2.977, 11.146], [5.984, 4.385, 9.14], [3.918, 0.282, 13.135], [3.975, 1.49, 15.25], [5.992, 2.862, 15.069], [5.981, 4.405, 13.143], [3.983, 5.807, 9.105], [3.987, 7.206, 11.109], [5.997, 8.577, 11.077], [5.984, 10.078, 9.152], [3.999, 5.851, 13.154], [3.957, 7.095, 15.272], [5.916, 8.499, 15.233], [5.988, 10.075, 13.192], [-0.007, -0.009, 17.131], [-0.02, 1.241, 19.258], [1.995, 2.609, 19.276], [2.025, 4.082, 17.303], [-0.018, -0.165, 21.249], [-0.011, 1.254, 23.237], [1.988, 2.662, 23.223], [1.982, 4.079, 21.232], [-0.004, -0.157, 25.234], [0.001, 1.256, 27.235], [2.0, 2.663, 27.202], [1.993, 4.075, 25.214], [0.007, -0.174, 29.223], [0.006, 1.305, 31.211], [2.01, 2.774, 31.273], [2.007, 4.073, 29.186], [0.013, 5.481, 17.332], [-0.016, 6.905, 19.32], [1.987, 8.304, 19.221], [2.004, 9.822, 17.246], [-0.017, 5.488, 21.296], [-0.011, 6.905, 23.271], [1.987, 8.316, 23.219], [1.979, 9.724, 21.219], [-0.006, 5.48, 25.249], [0.002, 6.906, 27.231], [2.0, 8.317, 27.206], [1.992, 9.731, 25.214], [0.006, 5.466, 29.205], [0.007, 6.97, 31.163], [2.001, 8.452, 31.298], [2.005, 9.729, 29.194], [3.983, 0.015, 17.148], [3.988, 1.229, 19.285], [5.969, 2.635, 19.234], [5.954, 4.101, 17.244], [3.98, -0.18, 21.266], [3.984, 1.251, 23.243], [5.979, 2.665, 23.211], [5.977, 4.08, 21.216], [3.988, -0.158, 25.238], [3.995, 1.254, 27.234], [5.992, 2.663, 27.206], [5.986, 4.074, 25.212], [4.002, -0.175, 29.219], [4.012, 1.304, 31.202], [6.005, 2.799, 31.305], [5.998, 4.071, 29.195], [3.966, 5.614, 17.154], [3.982, 6.901, 19.253], [5.974, 8.304, 19.264], [5.967, 9.825, 17.312], [3.978, 5.492, 21.245], [3.983, 6.901, 23.241], [5.98, 8.309, 23.237], [5.981, 9.724, 21.249], [3.989, 5.487, 25.235], [3.995, 6.901, 27.233], [5.993, 8.309, 27.186], [5.987, 9.737, 25.213], [4.003, 5.477, 29.227], [4.009, 6.977, 31.2], [6.011, 8.462, 31.25], [6.0, 9.733, 29.159]]}, "run_times": ["r²SCAN+rVV10 relaxation of a strained layer in VASP, 2 runs (4 to 32 atoms): 47 to 1,733 s each on 16 vCPUs (AMD EPYC).", "r²SCAN and HSE06 levels of a strained layer in VASP, 2 runs (4 to 32 atoms): 163 to 3,410 s each on 16 vCPUs (AMD EPYC).", "r²SCAN levels of a strained layer, without and with spin–orbit coupling, in VASP, 2 runs (4 to 32 atoms): 51 to 755 s each on 16 vCPUs (AMD EPYC).", "r²SCAN relaxation of the superlattice in VASP (128 atoms): 3,010 s on 60 vCPUs (AMD EPYC)."]}